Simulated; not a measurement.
{"formula": "NaMnVS3", "space_group": "P-1", "property": "magnetic ground state among collinear orders", "method": {"name": "r²SCAN", "program": "dft", "known_error": "On insulators without a U in our tests, it told rightly whether a magnet has a net moment or is an antiferromagnet in 124 of 135, missed measured ordered moments by 0.4 μB on average, and gave an order to 9 of 22 that really have none. Its competing phases and elements may have used any of our builds. Put on one zero, their energies agreed within 0.13 meV per atom in nine of ten, but about one magnetic run in fifty ended in another state."}, "notes": ["The moments are spins alone, and a site's is that within a sphere whose radius is about 0.4 of its atom's shortest bond.", "A label such as V2 counts that element's sites, in the structure's order."], "caution": "Some of these results are doubtful; see the notes after them.", "values": {"magnetic_order": "antiferromagnetic", "kind_of_order_is_decided_in_this_method": true, "net_moment_μB_per_formula_unit": 0.0, "site_moments_μB": {"Mn": [3.58, -3.58], "V2": [1.8, -1.8], "V1": [1.8, -1.8]}, "list_of_orders": [{"order": "spins opposed in all of the Mn–V pairs at 3.01 Å, none of the V–V pairs at 4.78 Å, none of the Mn–Mn pairs at 4.87 Å and none of the Mn–V pairs at 6.62 Å", "energy_meV_per_magnetic_atom": -0.8}, {"order": "Mn opposed to V (spins opposed in all of the Mn–V pairs at 3.01 Å, none of the V–V pairs at 4.78 Å, none of the Mn–Mn pairs at 4.87 Å and all of the Mn–V pairs at 6.62 Å)", "energy_meV_per_magnetic_atom": 0}, {"order": "the ground state's order (spins opposed in half of the Mn–V pairs at 3.01 Å, all of the V–V pairs at 4.78 Å, all of the Mn–Mn pairs at 4.87 Å and half of the Mn–V pairs at 6.62 Å)", "energy_meV_per_magnetic_atom": 19.8}]}, "structure": {"cell": {"a": 3.646, "b": 6.824, "c": 9.518, "alpha": 87.11, "beta": 88.7, "gamma": 74.61}, "sites": [["Na", "2i", 0.2456, 0.5044, 0.2633], ["Mn", "2i", 0.4731, 0.055, 0.7487], ["V", "1a", 0, 0, 0], ["V", "1b", 0, 0, 0.5], ["S", "2i", 0.079, 0.8413, 0.7547], ["S", "2i", 0.3637, 0.248, 0.5459], ["S", "2i", 0.392, 0.248, 0.9388]], "relaxed_in": "r²SCAN", "starting_structure": "a calculated one from the Open Quantum Materials Database"}, "ground_state": {"method": "r²SCAN", "program": "dft", "energy_above_hull_meV_per_atom": 86}, "notes_on_the_results": {"notes": ["By their coarse meshes of k-points, the list's energies can be several meV off.", "The crystal's relaxation began in space group Cmcm with 12 atoms in the primitive cell, and didn't keep that symmetry.", "Spins are opposed in all of the Mn–V1 pairs at 2.98 Å and in all of the Mn–V2 pairs at 2.99 Å. The spins form alternating (−1 1 2) layers, 2.4 Å apart.", "This is the lowest state found from 13 collinear starts. The list's distances and energies, per Mn or V atom, are from rougher runs with fewer k-points, on the structure relaxed from parallel spins. With the two compared states relaxed and with the full k-points, this state lies 6.2 meV per Mn or V atom below the state that parallel spins led to. The order that is lowest in the list ends 5.3 meV per Mn or V atom above this one. Some spins of a parallel start turned over by themselves, so there is no relaxed parallel state to compare with. The list leaves out further states, from +26 up.", "This order ends lower than in the list, after a relaxation that strains the crystal by up to 3.2% and shifts atoms by up to 0.14 Å.", "Calculated moments can open a gap as narrow as this crystal's in one that is really a metal, as r²SCAN's do in TaSe₂, though a real gap may also be wider."]}}